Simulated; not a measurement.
{"formula": "Sr4Nb3O10", "space_group": "I4/mmm", "property": "electric field gradients and quadrupole couplings", "method": {"name": "r²SCAN", "program": "dft", "known_error": "In our tests on 74 crystals, 83 quadrupole couplings of various elements lay typically 10% from the measured ones, and within 25% four times in five, though small ones can be far off."}, "caution": "Some of these results are doubtful; see the notes after them.", "structure": {"cell": {"a": 4.039, "c": 28.663}, "sites": [["Sr", "4e", 0, 0, 0.2967], ["Sr", "4e", 0, 0, 0.4312], ["Nb", "2a", 0, 0, 0], ["Nb", "4e", 0, 0, 0.1409], ["O", "4c", 0, 0.5, 0], ["O", "4e", 0, 0, 0.0709], ["O", "4e", 0, 0, 0.2121], ["O", "8g", 0, 0.5, 0.1404]], "relaxed_in": "r²SCAN", "starting_structure": "a calculated one from the Alexandria database"}, "values": {"sites": null}, "ground_state": {"method": "r²SCAN", "program": "dft", "energy_above_hull_meV_per_atom": 11, "magnetic_order": "none"}, "notes_on_the_results": {"notes": ["The gradients are for atoms at rest. Vzz is the tensor's principal value of largest size, in 10²¹ V/m², and η its asymmetry. C_Q is the size of eQVzz/h, for ⁹³Nb, which has spin 9/2 and Q = −320 mb (Stone, IAEA, INDC(NDS)-0833, 2021). A site's number counts its element's sites in the structure's order. None is given as a value, since a gradient at Nb didn't settle.", "The gradient at Nb1 didn't settle, since its Vzz of about +0.64 changes by 0.40 on a coarser mesh of k-points.", "At Nb2, Vzz = +0.43 along c (towards a neighbouring O) and η = 0, so ⁹³Nb has C_Q = 3.29 MHz and its highest NQR line at 0.548 MHz. A coarser mesh of k-points changes it by 7%.", "By Löwdin's projections, Nb2's d orbitals hold 3.37 electrons, and dxy + dx²−y² − (dxz + dyz)/2 − dz² is +0.12, with z along the axis of Vzz. These counts move charge from anions to cations, so they compare only between sites with like neighbours, and to about 0.03 electron. A positive imbalance makes Vzz more positive, but uneven p orbitals, which aren't counted, often outweigh it.", "Vzz at other sites: Sr1 −6.63, Sr2 +0.32, O1 −0.67, O2 −0.85, O3 −1.65, O4 +0.23.", "At another element's site that isn't called unsure, a coarser mesh of k-points may change the gradient by up to a quarter, or by 0.04 × 10²¹ V/m² where it is small."]}, "run_times": {"this_property": ["r²SCAN single point with electric field gradients (17 atoms, 1,024 k-points): 12 s on 16 vCPUs (AMD EPYC).", "r²SCAN single point with electric field gradients (17 atoms, 400 k-points): 17 s on 4 vCPUs (AMD EPYC).", "r²SCAN single point (17 atoms, 400 k-points): 25 s on 4 vCPUs (AMD EPYC).", "Together these used 6.0 vCPU-minutes."]}}